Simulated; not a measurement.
{"material": "amorphous SiO₂/largely crystalline HfO₂ with an oxide layer of 75% Gd and 25% Lu", "family": "dipole layers between amorphous silica and largely crystalline hafnia", "design": {"dopant": "Gd", "codopant": "Lu", "share": 25}, "added_cations_1e14_per_cm2": {"Gd": 5.44, "Lu": 1.81}, "method": "Learned potentials made this structure. NEP89 quenched the two films, and PET-MAD relaxed them, and then, with every mass set to 25 u, melted the middle of the stack at 5000 K, held it at 3200 K for 4.5 ps, cooled it to 1400 K in 9 ps and then to 100 K, and relaxed it. r²SCAN in VASP at 420 eV (PAW, Γ point, dipole correction) then relaxed it for up to 12 steps, towards 0.12 eV/Å. Atoms tagged 0 stayed where the potentials put them, and those tagged 2 moved as one body. A threshold shift is the vacuum step of a blank, which is the same stack with a layer of HfO₂, less this stack's. The learned potential is poor for open 4f shells, so it melted Y in place of Gd, and only the DFT relaxation tells the two apart. There Gd is trivalent, with its 4f electrons held in the core, so their levels are left out of the gap. Our DFT code has no PAW file of Eu, Gd or Yb with 4f in the core, so VASP calculated these cells. The undoped ones are our DFT code's.", "check_against_measurements": "This method missed its check: for six elements, differences between mean shifts were 0.32 V off, where 0.25 was allowed and predicting no change gives 0.44. That supports a large change's direction, and not its size. The other quantities are unchecked. Measured with Gd alone, in other stacks: about −0.35 V from a cap of unknown dose, though +0.11 V without the gate's silicon overlayer (Caraveo-Frescas et al., Applied Physics Letters, 2012). No measured shift was compared for Lu.", "limits": "There is no silicon channel, gate metal or fixed charge, and the layer was put at the interface by hand. The potentials have no explicit long-range electrostatics. PET-MAD's energies favour large dipoles more than r²SCAN's do, so it probably exaggerates differences between layers. The slab's free faces can set its gap. The melt's height is fixed by an assumed volume for each oxide, which the added thickness mostly repeats.", "note": "This is one small glass. Its step scatters from glass to glass by 0.6 to 1.2 V, depending on the layer, so only the mean of many is a prediction. A state's shares are of its weight inside VASP's PAW spheres, and another division would give other shares.", "zero_of_the_shifts": "The blank only adds HfO₂ to HfO₂, which should shift nothing, yet its vacuum step lies 0.26 ± 0.05 V from that of the stack with no layer, for an unknown cause. So the zero of these shifts is unsure by about that much, and those from the blank were mostly more negative than the measured ones.", "threshold_shift_of_all_cells_V": {"mean": -0.464, "standard_error": 0.085, "cells": 128, "mean_from_the_stack_with_no_layer": -0.2}, "r2SCAN": {"vacuum_step_hafnia_less_silica_eV": -1.649, "slab_gap_eV": 3.233, "highest_filled_state_shares": {"Si": 0.0, "O": 0.91, "Hf": 0.0, "Gd": 0.08, "Lu": 0.0}, "lowest_empty_state_shares": {"Si": 0.0, "O": 0.21, "Hf": 0.79, "Gd": 0.0, "Lu": 0.0}, "threshold_shift_V": 0.489, "largest_force_left_eV_per_angstrom": 0.317, "dopants": {"Gd": {"effective_coordination_number": 5.48, "oxygen_bond_angstrom": 2.303, "share_of_its_oxygens_on_Si": 0.41, "share_of_its_oxygens_on_Hf": 0.63}, "Lu": {"effective_coordination_number": 5.34, "oxygen_bond_angstrom": 2.178, "share_of_its_oxygens_on_Si": 0.78, "share_of_its_oxygens_on_Hf": 0.44}}, "Si_O_Si_bridges": 40, "oxygens_on_one_Si": 16, "O_O_bonds": 0}, "structure_from_the_learned_potentials": {"cell_angstrom": [10.5, 10.5, 29.0], "elements": "Si Si O O Si O Si O Si Si O O O O O O Si O O Si O O Si O O O O O Si O O O O Si O O Si Si O O Si O Si Si O O Si Si O O O O O O Si O O O O O O O Si O O Si O Si Si O O Si O O O O O O Hf O Hf O O O Hf O O O O O O O Hf O O Hf O O O Hf O Hf Hf Hf Hf O Hf O Hf Hf O Hf O O O O O Hf O O Hf Hf O O Hf Hf O O O O O O O O O Hf Hf O O O Hf O Hf Hf O O Gd O Gd O Lu Gd O Gd O Gd O O O O Lu Gd O O", "tags": "01010000111000011101111001001111111001100001110001010110001110011110111022211112211121111122122211112122122121122121211221212111121112221121111211111111111111111111", "positions_angstrom": [[4.026, 0.804, 6.001], [7.68, 4.115, 13.023], [7.85, 9.579, 5.155], [7.966, 5.837, 9.838], [6.425, 9.243, 5.913], [7.815, 1.216, 8.369], [9.622, 6.257, 5.83], [5.628, 2.714, 8.648], [5.092, 7.976, 10.754], [2.494, 2.591, 10.477], [2.443, 6.082, 11.805], [0.784, 2.546, 5.31], [5.471, 4.987, 5.362], [0.204, 5.222, 5.13], [9.85, 6.064, 7.449], [5.359, 6.94, 11.972], [6.885, 2.071, 9.404], [1.899, 10.025, 9.501], [6.724, 6.075, 7.422], [6.623, 6.234, 9.033], [10.133, 4.522, 9.502], [3.613, 3.808, 10.139], [8.748, 4.49, 10.308], [9.876, 7.841, 5.483], [8.093, 5.905, 5.321], [5.456, 9.434, 11.356], [2.8, 4.302, 5.25], [1.184, 4.244, 7.323], [8.97, 9.186, 14.044], [5.993, 1.296, 10.482], [1.62, 6.161, 9.102], [2.186, 2.064, 8.974], [8.962, 4.401, 11.949], [4.681, 3.976, 8.923], [5.489, 5.206, 9.59], [3.598, 0.368, 7.535], [8.024, 10.09, 8.279], [2.181, 6.913, 10.443], [3.581, 7.736, 10.155], [4.524, 2.376, 5.845], [1.084, 0.961, 5.614], [5.212, 10.276, 5.529], [9.383, 9.387, 5.725], [8.801, 9.817, 11.26], [8.062, 2.889, 14.033], [3.257, 1.502, 11.334], [1.238, 4.073, 5.711], [2.177, 0.593, 8.323], [4.113, 4.438, 7.502], [5.499, 0.829, 13.18], [6.049, 7.687, 5.514], [6.107, 7.675, 9.515], [2.629, 0.649, 5.133], [8.287, 9.451, 9.755], [6.128, 0.364, 11.777], [6.734, 9.429, 7.515], [9.28, 9.691, 7.33], [1.032, 0.646, 7.201], [7.771, 0.4, 11.863], [7.893, 3.188, 9.937], [1.01, 7.992, 10.872], [10.432, 10.447, 5.032], [4.257, 4.004, 5.945], [8.701, 8.688, 12.46], [0.502, 4.82, 18.008], [1.294, 9.619, 10.954], [10.333, 10.328, 11.139], [0.467, 5.274, 8.343], [3.719, 8.267, 15.868], [6.303, 4.015, 12.251], [2.173, 9.688, 12.307], [6.55, 6.152, 5.828], [5.507, 9.754, 23.156], [7.973, 8.335, 21.814], [2.957, 9.878, 23.269], [1.031, 1.782, 13.867], [10.218, 3.77, 15.487], [0.314, 1.183, 21.3], [6.134, 4.5, 19.178], [10.48, 9.905, 23.312], [9.809, 1.331, 22.959], [1.223, 9.85, 19.567], [0.228, 8.126, 21.237], [4.512, 3.315, 18.87], [9.576, 4.668, 22.826], [0.7, 5.896, 14.094], [4.049, 1.852, 15.396], [2.614, 4.612, 16.404], [4.72, 5.93, 18.45], [0.082, 4.851, 21.047], [3.068, 6.535, 23.197], [7.997, 4.483, 21.642], [5.22, 1.426, 19.25], [0.572, 2.994, 23.106], [8.442, 6.361, 23.287], [6.728, 9.939, 21.586], [3.976, 8.709, 17.472], [3.14, 9.714, 15.231], [6.86, 6.399, 19.79], [8.207, 4.179, 15.892], [5.536, 1.279, 21.35], [0.619, 8.02, 18.947], [4.212, 8.217, 22.708], [1.902, 2.99, 21.58], [8.101, 0.991, 18.256], [2.724, 8.244, 21.293], [1.613, 9.941, 21.663], [9.386, 7.018, 19.075], [4.264, 1.031, 22.96], [1.168, 1.243, 18.861], [0.419, 7.653, 17.039], [9.634, 8.01, 22.864], [0.382, 6.421, 23.168], [1.83, 6.6, 19.507], [2.802, 4.782, 21.353], [9.772, 1.81, 18.814], [5.789, 1.721, 23.968], [5.454, 7.736, 18.817], [6.757, 10.35, 19.569], [8.659, 2.941, 23.668], [6.938, 6.309, 21.77], [3.579, 0.476, 16.771], [8.047, 0.851, 22.238], [8.214, 2.048, 16.549], [4.331, 4.918, 22.862], [0.728, 5.707, 16.054], [9.143, 5.987, 16.331], [5.646, 0.816, 17.301], [5.488, 4.736, 21.18], [3.488, 2.995, 23.031], [6.897, 7.886, 17.584], [6.936, 2.532, 19.319], [5.129, 8.051, 15.181], [5.56, 6.747, 23.144], [2.742, 1.126, 21.439], [1.695, 6.445, 21.599], [8.702, 7.933, 16.861], [5.357, 8.334, 20.905], [6.02, 4.274, 23.648], [1.787, 2.981, 19.586], [4.13, 3.999, 15.223], [2.553, 7.202, 15.519], [9.52, 5.067, 19.159], [6.849, 2.788, 22.728], [4.779, 5.517, 14.16], [7.911, 4.535, 18.071], [10.22, 1.403, 15.439], [8.046, 8.154, 14.936], [6.536, 1.498, 15.087], [0.027, 8.989, 14.376], [6.305, 6.986, 13.917], [2.758, 4.721, 18.606], [3.361, 0.794, 18.759], [3.055, 1.041, 13.376], [8.511, 0.165, 14.525], [1.635, 7.793, 13.55], [1.267, 3.275, 11.198], [9.057, 9.827, 17.567], [6.097, 3.649, 15.815], [1.524, 1.052, 16.911], [4.368, 4.902, 12.108], [0.853, 3.848, 13.166], [3.182, 3.572, 13.478], [7.722, 5.332, 14.141]]}, "structure_after_r2SCAN": {"cell_angstrom": [10.5, 10.5, 29.0], "elements": "Si Si O O Si O Si O Si Si O O O O O O Si O O Si O O Si O O O O O Si O O O O Si O O Si Si O O Si O Si Si O O Si Si O O O O O O Si O O O O O O O Si O O Si O Si Si O O Si O O O O O O Hf O Hf O O O Hf O O O O O O O Hf O O Hf O O O Hf O Hf Hf Hf Hf O Hf O Hf Hf O Hf O O O O O Hf O O Hf Hf O O Hf Hf O O O O O O O O O Hf Hf O O O Hf O Hf Hf O O Gd O Gd O Lu Gd O Gd O Gd O O O O Lu Gd O O", "tags": "01010000111000011101111001001111111001100001110001010110001110011110111022211112211121111122122211112122122121122121211221212111121112221121111211111111111111111111", "positions_angstrom": [[4.026, 0.804, 6.001], [7.729, 3.974, 13.012], [7.85, 9.579, 5.155], [7.967, 5.833, 9.869], [6.425, 9.243, 5.913], [7.815, 1.216, 8.369], [9.622, 6.257, 5.83], [5.628, 2.714, 8.648], [5.112, 7.934, 10.749], [2.503, 2.583, 10.433], [2.473, 6.037, 11.815], [0.784, 2.546, 5.31], [5.471, 4.987, 5.362], [0.204, 5.222, 5.13], [9.85, 6.064, 7.449], [5.407, 6.879, 11.95], [6.886, 2.068, 9.389], [1.894, 10.022, 9.496], [6.724, 6.075, 7.422], [6.637, 6.224, 9.031], [10.13, 4.517, 9.494], [3.619, 3.806, 10.139], [8.753, 4.473, 10.301], [9.876, 7.841, 5.483], [8.093, 5.905, 5.321], [5.461, 9.389, 11.356], [2.8, 4.302, 5.25], [1.184, 4.244, 7.323], [8.992, 9.045, 14.017], [6.031, 1.244, 10.454], [1.637, 6.131, 9.106], [2.187, 2.079, 8.931], [8.998, 4.321, 11.939], [4.684, 3.977, 8.92], [5.499, 5.199, 9.591], [3.598, 0.368, 7.535], [8.024, 10.09, 8.279], [2.198, 6.872, 10.45], [3.598, 7.696, 10.167], [4.524, 2.376, 5.845], [1.084, 0.961, 5.614], [5.212, 10.276, 5.529], [9.383, 9.387, 5.725], [8.826, 9.765, 11.249], [8.094, 2.715, 13.986], [3.263, 1.463, 11.252], [1.238, 4.073, 5.711], [2.177, 0.593, 8.323], [4.113, 4.438, 7.502], [5.495, 0.802, 13.128], [6.049, 7.687, 5.514], [6.121, 7.669, 9.501], [2.629, 0.649, 5.133], [8.304, 9.433, 9.744], [6.145, 0.314, 11.744], [6.734, 9.429, 7.515], [9.28, 9.691, 7.33], [1.032, 0.646, 7.201], [7.783, 0.323, 11.872], [7.888, 3.187, 9.92], [1.019, 7.952, 10.844], [10.432, 10.447, 5.032], [4.257, 4.004, 5.945], [8.749, 8.596, 12.422], [0.492, 4.558, 18.029], [1.31, 9.574, 10.944], [10.353, 10.291, 11.159], [0.467, 5.274, 8.343], [3.956, 8.135, 15.78], [6.34, 3.984, 12.244], [2.209, 9.621, 12.286], [6.55, 6.152, 5.828], [5.523, 9.5, 23.081], [7.989, 8.081, 21.739], [2.974, 9.624, 23.194], [1.062, 1.712, 13.796], [10.248, 3.597, 15.461], [0.351, 0.939, 21.247], [6.186, 4.219, 19.124], [10.496, 9.652, 23.237], [9.825, 1.077, 22.884], [1.27, 9.619, 19.509], [0.254, 7.872, 21.172], [4.561, 3.048, 18.822], [9.592, 4.415, 22.752], [0.706, 5.846, 14.143], [4.051, 1.797, 15.388], [2.627, 4.446, 16.345], [4.831, 5.676, 18.4], [0.06, 4.67, 20.964], [3.085, 6.281, 23.122], [8.013, 4.229, 21.568], [5.251, 1.163, 19.182], [0.589, 2.74, 23.031], [8.458, 6.107, 23.212], [6.745, 9.685, 21.511], [4.183, 8.458, 17.408], [3.301, 9.577, 15.183], [7.019, 6.09, 19.718], [8.226, 3.957, 15.891], [5.553, 1.025, 21.276], [0.704, 7.816, 18.846], [4.228, 7.963, 22.633], [1.918, 2.736, 21.505], [8.144, 0.763, 18.196], [2.741, 7.99, 21.218], [1.63, 9.687, 21.588], [9.436, 6.929, 18.942], [4.28, 0.777, 22.885], [1.228, 1.008, 18.79], [0.531, 7.397, 16.939], [9.65, 7.756, 22.789], [0.398, 6.167, 23.093], [1.846, 6.371, 19.45], [2.818, 4.528, 21.278], [9.818, 1.476, 18.792], [5.806, 1.467, 23.893], [5.565, 7.482, 18.735], [6.776, 10.08, 19.494], [8.676, 2.687, 23.593], [6.954, 6.055, 21.695], [3.611, 0.369, 16.683], [8.064, 0.597, 22.164], [8.28, 1.847, 16.516], [4.348, 4.664, 22.787], [0.693, 5.396, 16.053], [9.153, 5.732, 16.416], [5.668, 0.634, 17.23], [5.499, 4.523, 21.103], [3.504, 2.741, 22.956], [6.99, 7.598, 17.497], [6.97, 2.258, 19.289], [5.363, 8.021, 15.054], [5.577, 6.493, 23.069], [2.758, 0.872, 21.364], [1.712, 6.191, 21.524], [8.795, 7.715, 16.813], [5.411, 8.033, 20.836], [6.036, 4.02, 23.573], [1.826, 2.73, 19.532], [4.19, 3.922, 15.176], [2.826, 7.06, 15.405], [9.487, 4.975, 19.104], [6.865, 2.534, 22.654], [4.906, 5.42, 14.137], [7.954, 4.236, 18.04], [10.241, 1.115, 15.325], [8.232, 7.867, 14.87], [6.538, 1.313, 15.064], [0.071, 9.115, 14.377], [6.447, 6.823, 13.839], [2.804, 4.507, 18.567], [3.397, 0.549, 18.685], [3.1, 0.979, 13.303], [8.366, -0.047, 14.516], [1.692, 7.754, 13.63], [1.256, 3.234, 11.144], [9.105, 9.61, 17.482], [6.139, 3.515, 15.811], [1.558, 0.848, 16.84], [4.403, 4.869, 12.094], [0.864, 3.796, 13.125], [3.255, 3.52, 13.429], [7.804, 5.155, 14.166]]}, "run_times": ["melt and quench of 2 cells with the learned potential PET-MAD, 64 runs (164 atoms): 1,991 to 5,593 s each on 4 vCPUs (AMD EPYC, Intel Xeon).", "r²SCAN relaxation in VASP, 128 runs (164 atoms): 2,190 to 6,919 s each on 16 vCPUs (AMD EPYC, Intel Xeon).", "a step, with no result as it stopped with an error, 8 runs: 3,705 to 4,633 s each on 16 vCPUs (AMD EPYC, Intel Xeon)."]}